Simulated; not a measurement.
{"formula": "Cd3BeSe4", "space_group": "P-43m", "property": "doping limits", "method": {"name": "r²SCAN+rVV10 supercells of the charged native defects, at one k-point, corrected for their size, and set against HSE06's band edges", "program": "VASP 6.6.1, with our DFT code for the band edges and the permittivity, and pydefect 0.10.1 for the correction", "known_error": "Where two crystals' limits differed by 0.75 eV or more, the one with the lower value had reached the higher measured carrier density in 26 of 26 p-type pairs, mostly against three oxides, and 36 of 47 n-type ones, and in wide gaps the limits can be too hopeful by 0.7 eV or more."}, "notes": ["The limits are from vacancies of Cd, Be and Se; interstitial Cd, Be and Se; the antisites Se on Cd, Se on Be, Cd on Se and Be on Se. Net charges are in brackets, with any spin. With its electrons paired, each is taken at its usual charges, or, if it has none, at growing charges of both signs, up to one that is too great for it, and beyond 4 only as far as its ions' full charges lead. Unpaired electrons are tried where one of those states has a level for them. A listed state needn't be the defect's stable one anywhere in the gap, and at a high charge may include carriers that the host traps beside it. The supercell has 48 atoms, and its images lie 10.1 Å apart. There, at one mean-value k-point, away from Γ, VASP relaxed 52 defect structures with PBEsol, and then, with r²SCAN+rVV10, each defect's best at each charge that it held. A relaxation stops, often at its first step in the second functional, once it is predicted to gain under 4 meV more in the first or 8 meV in the second, and that gain is counted. One that runs out of steps may have up to 50 meV left. The size correction (after Kumagai and Oba) uses a static permittivity of 9.6.", "A limit is the Fermi level at which the first of these native defects costs nothing, and says nothing of whether a dopant dissolves or is shallow.", "The remaining notes are on the crystal's structure and ground state.", "The gap in r²SCAN+rVV10 is typically 20 to 30% too narrow, by our tests."], "caution": "Some of these results are doubtful; see the notes after them.", "values": {"host_band_gap_eV": 2.12, "p_type_limit_above_valence_band_eV": -0.16, "n_type_limit_below_conduction_band_eV": -0.29, "growth_for_these_limits": "the best for each doping"}, "structure": {"cell": {"a": 5.855}, "sites": [["Cd", "3c", 0, 0.5, 0.5], ["Be", "1a", 0, 0, 0], ["Se", "4e", 0.2238, 0.2238, 0.2238]], "relaxed_in": "r²SCAN+rVV10", "starting_structure": "a calculated one from the Alexandria database"}, "ground_state": {"method": "r²SCAN+rVV10", "program": "our DFT code", "energy_above_hull_meV_per_atom": 37, "magnetic_order": "none"}, "notes_on_the_results": {"notes": ["Aligned by the mean electrostatic potential, HSE06's valence-band top lies 0.27 eV below r²SCAN+rVV10's, and its conduction-band bottom 0.22 eV above r²SCAN+rVV10's, whose gap is 1.63 eV with the supercell's settings. The chemical potentials are bounded by the crystal's competing phases, calculated in our DFT code with r²SCAN+rVV10 at 0 K. Any lower form of its own formula is ignored. These energies put the crystal 37 meV per atom above its competing phases of other formulas, so it is taken as level with them, which narrows the chemical potentials' range or fixes them.", "p-type limit: −0.16 eV, counted from the valence-band top into the gap, and so inside the band. Only with the Fermi level there would interstitial Be (2+) cost nothing. By HSE06's edges that is too near the edge to tell whether p-type doping is hindered. This is with chemical potentials, counted from the elements at 0 K, of −1.45 eV for Cd, −1.89 eV for Be and 0.00 eV for Se, in equilibrium with elemental Se, solid BeSe from the Materials Project and solid CdSe from the Materials Project.", "In that growth, with the Fermi level at the valence-band top, the formation energies, in the order in which the donors would pin it, are 0.32 eV for interstitial Be (2+), 0.50 eV for Se on Cd (2+), 0.62 eV for Se on Be (2+), 0.73 eV for interstitial Cd (2+), 0.94 eV for the Se vacancy (2+), 3.16 eV for Cd on Se (4+), 0.87 eV for Se on Be (+, spin 1/2), 0.88 eV for Se on Cd (+, spin 1/2), 2.75 eV for Cd on Se (3+, spin 1/2), 3.73 eV for Be on Se (4+), 2.32 eV for Cd on Se (2+), 4.19 eV for Be on Se (3+, spin 1/2), 4.16 eV for Be on Se (2+), 2.16 eV for the Se vacancy (+, spin 1/2), 2.92 eV for interstitial Cd (+, spin 1/2), 3.10 eV for interstitial Be (+, spin 1/2), 3.75 eV for Cd on Se (+, spin 1/2) and 5.03 eV for Be on Se (+, spin 1/2). Where a defect costs more at a greater charge, by these energies it never takes that charge with the Fermi level in the gap. Interstitial Be (2+) has 4 Se at 2.32 Å.", "n-type limit: −0.29 eV, counted from the conduction-band bottom into the gap, and so inside the band. Only with the Fermi level there would the Be vacancy (2−) cost nothing. By HSE06's edges that is too near the edge to tell whether n-type doping is hindered. This is with chemical potentials, counted from the elements at 0 K, of 0.00 eV for Cd, −0.43 eV for Be and −1.45 eV for Se, in equilibrium with elemental Cd, solid BeSe from the Materials Project and solid CdSe from the Materials Project.", "In that growth, with the Fermi level at the conduction-band bottom, the formation energies, in the order in which the acceptors would pin it, are 0.57 eV for the Be vacancy (2−), 0.81 eV for the Cd vacancy (2−), 1.78 eV for the Se vacancy (2−), 2.07 eV for interstitial Se (2−), 3.44 eV for the Se vacancy (3−, spin 1/2), 3.01 eV for Cd on Se (2−), 1.55 eV for the Se vacancy (−, spin 1/2), 4.76 eV for Cd on Se (3−, spin 1/2), 6.70 eV for Cd on Se (4−), 6.77 eV for Be on Se (4−), 5.22 eV for Be on Se (3−, spin 1/2), 1.90 eV for the Be vacancy (−, spin 1/2), 3.98 eV for Be on Se (2−), 2.25 eV for the Cd vacancy (−, spin 1/2), 2.49 eV for Cd on Se (−, spin 1/2), 2.85 eV for interstitial Se (−, spin 1/2) and 3.72 eV for Be on Se (−, spin 1/2). Where a defect costs more at a greater charge, by these energies it never takes that charge with the Fermi level in the gap. Around the Be vacancy (2−), its 4 nearest Se (at first 2.27 Å away) move by under 0.05 Å on average.", "Se on Cd (4+), Se on Cd (3+), Se on Be (4+) and Se on Be (3+) are left out, since each doesn't hold that charge here, and takes electrons from the valence band or from distant atoms. Whether a defect holds a charge was tested only in PBEsol or r²SCAN, so a state that is left out might be held with the Fermi level between r²SCAN's band edge and HSE06's. The p-type limit lies beyond r²SCAN's own band edge, so such a state could pin the Fermi level sooner. A hole or an electron in a wide orbital that is made of a band's own states is taken to move with that band's edge from r²SCAN to HSE06. The formation energies above include that change, which is 0.22 eV for interstitial Be (+, spin 1/2), 0.22 eV for the Se vacancy (3−, spin 1/2), 0.27 eV for the Cd vacancy (−, spin 1/2), 0.44 eV for Cd on Se (4−) and 0.22 eV for Cd on Se (3−, spin 1/2)."]}, "run_times": {"this_property": ["Our DFT code, r²SCAN single point, 2 runs (8 atoms): 6 s (54 k-points) and 11 s (256 k-points) on 4 vCPUs (AMD EPYC).", "Our DFT code, r²SCAN single point with band energies, 2 runs (8 atoms, 54 k-points): 7 s (bands at 6 k-points) and 8 s (bands at 19 k-points) on 4 vCPUs (AMD EPYC).", "Our DFT code, HSE06 single point with band energies (8 atoms, 54 k-points, bands at 1 k-point): 24 s on 16 vCPUs (AMD EPYC).", "Our DFT code, r²SCAN single point with band energies (8 atoms, 5×5×5 k-mesh, bands at 4 k-points): 7 s on 4 vCPUs (AMD EPYC).", "Our DFT code, r²SCAN DFPT Γ-point phonons, permittivity and Born charges with their ground state (8 atoms, 5×5×5 k-mesh, further k-points of its own for the field's response): 39 s on 16 vCPUs (AMD EPYC).", "pydefect, finite-size charge corrections, 87 runs: 2 to 3 s each on 4 vCPUs, summing to 3.2 min.", "Its runs, timed or not, include those on the perfect crystal, and any on an element, but not those behind its hull of competing phases."]}}